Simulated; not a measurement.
{"formula": "CaAg2ZnF8", "space_group": "P-1", "property": "dielectric response", "method": {"name": "r²SCAN finite displacements for the vibrations and the Born charges, by forces and Berry phases, and HSE06 perturbation theory for the electronic permittivity, at 0 K, in its magnetic order", "program": "dft", "known_error": "In our tests of this method on magnetic insulators in which HSE06 gave a value, most of them with a U, the electronic permittivity was typically 5% from the measured one (12 crystals, whose mean errors reached 10%), and the static one typically 7% (15, many measured at room temperature, whose mean errors reached 21%), but no tested crystal had a moment on a 4d or 5d metal."}, "notes": ["Perturbation theory here doesn't take r²SCAN with spin, so the electronic permittivity is HSE06's, on the same structure.", "The indices and the reflectance, at normal incidence, hold well below the gap and above the vibrations, and the polarisability is by Clausius and Mossotti's relation. A single permittivity is a mean over directions, and the single index and the reflectance follow from the mean electronic permittivity. The principal indices are listed lowest first, and the birefringence is their spread.", "Tensors have x along a and y in the plane of a and b, and a Born tensor is that of the atom at its site's listed position, with a row for each direction of the field. An element's sites are numbered in the structure's order.", "The listed frequencies are harmonic, at Γ and transverse, with each degenerate set given once. Stability away from Γ wasn't calculated.", "The remaining notes are on the crystal's structure and ground state.", "r²SCAN can choose the wrong magnetic order, or give one to a crystal that really has none."], "caution": "Some of these results are doubtful; see the notes after them.", "values": {"static_permittivity": 7.28, "electronic_permittivity": 2.63, "ionic_permittivity": 4.65, "refractive_index": 1.62, "principal_refractive_indices": [1.491, 1.67, 1.693], "birefringence": 0.202, "reflectance_below_the_gap": 0.056, "electronic_polarisability_Å3_per_formula_unit": 14.4, "static_permittivity_tensor": [[7.85, -1.89, -0.19], [-1.89, 7.83, -0.24], [-0.19, -0.24, 6.14]], "electronic_permittivity_tensor": [[2.62, -0.16, -0.23], [-0.16, 2.63, -0.21], [-0.23, -0.21, 2.63]], "born_charges_e": [{"site": "Ag", "mean": 2.13, "tensor": [[2.07, -0.31, -0.39], [-0.36, 2.09, -0.38], [-0.27, -0.27, 2.22]]}, {"site": "Ca", "mean": 2.62, "tensor": [[2.63, 0.18, -0.15], [0.2, 2.59, -0.07], [-0.32, -0.29, 2.62]]}, {"site": "Zn", "mean": 2.53, "tensor": [[2.61, -0.03, 0.1], [0.05, 2.65, -0.01], [-0.22, -0.2, 2.33]]}, {"site": "F1", "mean": -1.22, "tensor": [[-1.35, 0.67, -0.04], [0.59, -1.24, -0.01], [-0.08, 0.04, -1.08]]}, {"site": "F2", "mean": -1.19, "tensor": [[-1.15, 0.56, -0.01], [0.6, -1.35, -0.05], [0.05, -0.09, -1.07]]}, {"site": "F3", "mean": -1.07, "tensor": [[-1.05, -0.47, 0.14], [-0.5, -1.05, 0.24], [0.19, 0.19, -1.12]]}, {"site": "F4", "mean": -1.21, "tensor": [[-1.14, -0.51, 0.33], [-0.47, -1.06, 0.23], [0.38, 0.38, -1.43]]}], "infrared_active_frequencies_cm-1": [67, 105, 112, 141, 144, 155, 159, 199, 221, 250, 290, 292, 303, 325, 373, 378, 442, 454], "permittivity_that_each_adds": [0.83, 0.12, 0.02, 0.36, 0.43, 0.06, 0.48, 0.37, 0.09, 0.0, 0.03, 0.13, 0.49, 0.13, 0.61, 0.09, 0.27, 0.12], "other_optical_frequencies_cm-1": [34, 96, 103, 142, 157, 164, 202, 226, 241, 268, 308, 342, 367, 460, 486], "highest_polar_longitudinal_frequency_cm-1": 553}, "structure": {"cell": {"a": 4.953, "b": 4.991, "c": 6.961, "alpha": 85.97, "beta": 86.69, "gamma": 87.41}, "sites": [["Ag", "2i", 0.4889, 0.4889, 0.2632], ["Ca", "1a", 0, 0, 0], ["Zn", "1b", 0, 0, 0.5], ["F", "2i", 0.1821, 0.8012, 0.732], ["F", "2i", 0.1847, 0.8038, 0.2732], ["F", "2i", 0.2843, 0.267, 0.4855], ["F", "2i", 0.3189, 0.2993, 0.9709]], "relaxed_in": "r²SCAN", "starting_structure": "a calculated one from the Alexandria database"}, "ground_state": {"method": "r²SCAN", "program": "dft", "energy_above_hull_meV_per_atom": 57, "magnetic_order": "antiferromagnetic"}, "notes_on_the_results": {"notes": ["Of the 4.65 that the ions add to the mean permittivity, 0.83 comes from the vibration at 67 cm⁻¹ (kinetic energy 74% F and 23% Ca), 0.61 from that at 373 cm⁻¹ (83% F and 15% Ag) and 0.49 from that at 303 cm⁻¹ (41% F, 31% Ca, 16% Ag and 12% Zn). The polar vibrations' mean frequency, weighted by what each adds and taken over inverse squares, is 128 cm⁻¹.", "The lowest optical vibration's kinetic energy is 100% F, and the highest one's 97% F.", "Where the gap without exact exchange is narrow or closed, as it is here, HSE06's electronic permittivity can be far off.", "The structure's symmetry forbids piezoelectricity.", "For comparison, the crystal was relaxed again and calculated wholly in PBEsol, with a U of 5 eV on Ag. Its volume there is 0.1% smaller. Its gap on the k-mesh is then 1.41 eV. That gives a mean electronic permittivity of 3.37 and a static one of 8.01, with the lowest vibration at 39 cm⁻¹. That relaxation, and any run in PBEsol with phonons or Berry phases, count in this record's times, but not in its values.", "The remaining notes are on the crystal's structure and ground state.", "Without a U, the gap in r²SCAN of a compound with moments on an open d shell can be several times too narrow."]}, "run_times": {"this_property": ["r²SCAN finite-difference Γ-point phonons with their ground state (24 atoms, 80 k-points, spin-polarised): 17 min on 16 vCPUs (Intel Xeon).", "r²SCAN single point with Berry-phase polarisation, 37 runs (24 atoms, 192 k-points, spin-polarised): 23 s to 4.0 min each on 16 vCPUs, summing to 46 min.", "HSE06 single point (24 atoms, 30 k-points, spin-polarised): 39 s on 16 vCPUs (AMD EPYC).", "HSE06 DFPT permittivity and Born charges with their ground state (24 atoms, 30 k-points, further k-points of its own for the field's response, spin-polarised): 17 min on 32 vCPUs (Intel Xeon).", "PBEsol+U single point, 4 runs (24 atoms, spin-polarised): from 17 s to 27 s (both of those: 30 k-points) on 4 vCPUs, summing to 85 s.", "PBEsol+U single point (24 atoms, 120 k-points, spin-polarised): 20 s on 16 vCPUs (AMD EPYC).", "PBEsol+U search for the lowest filling of the orbitals, 2 runs (24 atoms, 12 k-points, spin-polarised, light settings): 20 to 22 s each on 4 vCPUs (Intel Xeon).", "PBEsol+U relaxation (24 atoms, 30 k-points, spin-polarised, 6 steps): 11 s on 16 vCPUs (AMD EPYC).", "PBEsol+U single point with band energies, 3 runs (24 atoms, 120 k-points, spin-polarised): from 21 s (bands at 46 k-points) to 46 s (bands at 116 k-points) on 16 vCPUs (AMD EPYC), summing to 93 s.", "PBEsol+U DFPT Γ-point phonons, permittivity and Born charges with their ground state (24 atoms, 80 k-points, further k-points of its own for the field's response, spin-polarised): 5.2 min on 16 vCPUs (AMD EPYC).", "Together these used 28 vCPU-hours."]}}